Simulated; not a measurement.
{"material": "amorphous SiO₂/largely crystalline HfO₂ with an oxide layer of 75% W and 25% Na", "family": "dipole layers between amorphous silica and largely crystalline hafnia", "design": {"dopant": "W", "codopant": "Na", "share": 25}, "added_cations_1e14_per_cm2": {"Na": 1.81, "W": 5.44}, "method": "Learned potentials made this structure. NEP89 quenched the two films, and PET-MAD relaxed them, and then, with every mass set to 25 u, melted the middle of the stack at 5000 K, held it at 3200 K for 4.5 ps, cooled it to 1400 K in 9 ps and then to 100 K, and relaxed it. r²SCAN at 500 eV (PAW, Γ point, dipole correction) then relaxed it for up to 12 steps, towards 0.12 eV/Å. Atoms tagged 0 stayed where the potentials put them, and those tagged 2 moved as one body. The undoped stacks' and crystalline oxides' values were calculated beforehand in the DFT code, with the same PAW files. A threshold shift is the vacuum step of a blank, which is the same stack with a layer of HfO₂, less this stack's.", "check_against_measurements": "This method missed its check: for six elements, differences between mean shifts were 0.32 V off, where 0.25 was allowed and predicting no change gives 0.44. That supports a large change's direction, and not its size. The other quantities are unchecked. No measured shift was compared for Na. No measured shift was compared for W.", "limits": "There is no silicon channel, gate metal or fixed charge, and the layer was put at the interface by hand. The potentials have no explicit long-range electrostatics. PET-MAD's energies favour large dipoles more than r²SCAN's do, so it probably exaggerates differences between layers. The slab's free faces can set its gap. The melt's height is fixed by an assumed volume for each oxide, which the added thickness mostly repeats.", "note": "This is one small glass. Its step scatters from glass to glass by 0.6 to 1.2 V, depending on the layer, so only the mean of many is a prediction. A state's shares are as the DFT code divides it among the atoms, and another division would give other shares.", "zero_of_the_shifts": "The blank only adds HfO₂ to HfO₂, which should shift nothing, yet its vacuum step lies 0.26 ± 0.05 V from that of the stack with no layer, for an unknown cause. So the zero of these shifts is unsure by about that much, and those from the blank were mostly more negative than the measured ones.", "threshold_shift_of_all_cells_V": {"mean": -0.614, "standard_error": 0.08, "cells": 126, "mean_from_the_stack_with_no_layer": -0.355}, "r2SCAN": {"vacuum_step_hafnia_less_silica_eV": -0.467, "slab_gap_eV": 3.202, "highest_filled_state_shares": {"O": 0.95, "Si": 0.0, "Hf": 0.04, "W": 0.0, "Na": 0.0}, "lowest_empty_state_shares": {"O": 0.38, "Si": 0.01, "Hf": 0.01, "W": 0.6, "Na": 0.0}, "threshold_shift_V": -0.916, "largest_force_left_eV_per_angstrom": 0.082, "dopants": {"Na": {"effective_coordination_number": 3.94, "oxygen_bond_angstrom": 2.424, "share_of_its_oxygens_on_Si": 0.25, "share_of_its_oxygens_on_Hf": 0.38}, "W": {"effective_coordination_number": 4.22, "oxygen_bond_angstrom": 1.813, "share_of_its_oxygens_on_Si": 0.08, "share_of_its_oxygens_on_Hf": 0.5}}, "Si_O_Si_bridges": 47, "oxygens_on_one_Si": 2, "O_O_bonds": 0}, "structure_from_the_learned_potentials": {"cell_angstrom": [10.5, 10.5, 30.0], "elements": "O O O O O O O O Si O Si O O O Si O Si O O Si O Si O O Si Si Si O O O Si O O O Si O Si O O O Si O O O O O O O O Si Si Si Si O Si O O O O Si O O Si O Si O Si O O O Si Si Hf O O Hf Hf O O O O Hf O O O O O Hf O Hf O O O O Hf O O Hf O Hf O Hf O O O O O O Hf O O O O Hf Hf Hf O Hf O O Hf O O O Hf O Hf O O O Hf Hf O O Hf O Hf O O O Hf O Hf O O O W O W W W W Na O O O O O O O Na O O O O O O O W O O", "tags": "001010101101101100101000000111100101010101101000101000101111001110101011212122221212212111121121211212122211222212112122112122122122112111121211111111111111111111111111111", "positions_angstrom": [[5.346, 7.885, 5.49], [6.791, 5.822, 5.891], [5.88, 0.202, 9.955], [0.037, 2.566, 6.706], [6.332, 6.363, 11.996], [3.437, 4.273, 8.125], [8.772, 5.523, 12.092], [1.665, 0.792, 5.738], [3.618, 8.972, 11.106], [7.463, 2.088, 10.435], [1.586, 2.216, 6.5], [7.294, 4.92, 9.966], [0.093, 8.951, 10.683], [2.336, 8.826, 7.236], [7.391, 0.691, 9.538], [1.891, 3.159, 10.161], [7.77, 0.373, 6.339], [4.191, 5.452, 5.866], [6.931, 3.766, 12.414], [1.474, 7.513, 7.713], [5.193, 1.926, 11.84], [8.383, 5.905, 6.16], [7.542, 0.557, 7.934], [5.347, 9.317, 7.686], [9.937, 8.491, 5.95], [5.214, 8.133, 8.801], [2.143, 9.734, 5.875], [0.134, 3.712, 11.94], [4.806, 8.495, 12.098], [3.867, 8.364, 9.638], [9.858, 10.31, 11.145], [5.153, 6.782, 7.886], [8.458, 3.424, 8.025], [1.037, 0.297, 14.383], [2.932, 2.97, 8.94], [3.484, 0.08, 10.971], [5.375, 6.476, 6.288], [7.308, 8.886, 12.357], [8.534, 5.994, 7.785], [2.309, 8.277, 11.708], [9.028, 3.075, 6.527], [1.114, 4.271, 17.053], [9.886, 4.923, 9.752], [8.937, 9.77, 6.04], [0.624, 6.38, 11.572], [9.098, 7.178, 5.413], [3.725, 9.862, 5.434], [1.899, 6.135, 6.933], [8.569, 10.307, 10.166], [8.52, 4.809, 8.895], [6.266, 7.948, 11.598], [2.922, 4.879, 6.694], [5.168, 9.394, 6.058], [10.449, 7.977, 7.404], [7.923, 10.089, 13.291], [0.84, 8.941, 5.171], [6.371, 8.002, 9.957], [0.218, 1.178, 10.906], [9.441, 10.206, 12.704], [1.055, 2.487, 11.394], [6.382, 10.398, 5.625], [2.355, 1.893, 7.886], [1.094, 7.706, 10.788], [4.253, 2.236, 9.497], [6.782, 2.202, 11.937], [8.192, 1.866, 5.83], [4.661, 1.113, 10.556], [2.261, 3.598, 5.902], [1.533, 7.244, 9.303], [8.988, 4.465, 5.675], [10.151, 5.127, 11.341], [7.289, 5.135, 11.576], [3.993, 2.486, 24.404], [9.542, 5.858, 18.324], [2.704, 4.239, 24.774], [5.561, 7.655, 19.546], [1.327, 4.238, 23.304], [0.205, 9.488, 23.008], [7.985, 5.981, 22.813], [7.98, 9.483, 22.813], [9.356, 0.867, 20.609], [3.99, 9.486, 24.405], [6.849, 7.638, 21.199], [5.458, 5.987, 23.006], [5.144, 7.736, 24.825], [6.877, 4.197, 21.235], [2.731, 9.486, 22.821], [5.463, 4.305, 18.831], [1.713, 4.264, 21.123], [0.457, 4.376, 19.131], [1.388, 2.515, 19.2], [7.949, 7.735, 24.766], [1.494, 0.65, 21.122], [5.109, 9.711, 16.067], [1.327, 7.739, 23.306], [1.59, 7.857, 21.158], [2.699, 0.736, 24.776], [2.851, 9.522, 20.618], [2.508, 1.36, 16.23], [3.995, 5.986, 24.402], [6.907, 0.777, 21.207], [6.578, 4.238, 23.299], [9.719, 9.458, 19.129], [10.39, 7.739, 24.829], [5.146, 4.237, 24.826], [2.701, 7.739, 24.777], [2.444, 9.103, 15.953], [10.217, 8.472, 14.905], [9.238, 9.486, 24.397], [2.735, 5.99, 22.82], [0.208, 2.489, 23.008], [5.454, 9.488, 23.009], [4.278, 3.415, 20.116], [9.24, 2.487, 24.398], [3.534, 10.389, 17.327], [0.268, 0.757, 19.064], [5.141, 0.738, 24.829], [2.757, 2.396, 20.729], [7.948, 0.739, 24.762], [10.388, 0.737, 24.826], [8.319, 9.507, 20.698], [9.334, 2.471, 18.496], [7.951, 4.24, 24.775], [6.856, 9.457, 19.397], [6.571, 0.738, 23.297], [7.982, 2.495, 22.814], [5.657, 0.649, 19.484], [0.21, 5.989, 23.013], [10.392, 4.236, 24.828], [8.619, 2.576, 15.696], [1.325, 0.738, 23.304], [9.24, 5.985, 24.4], [2.794, 3.424, 14.715], [1.557, 5.952, 19.165], [6.574, 7.738, 23.296], [4.377, 9.382, 18.946], [2.752, 6.217, 20.688], [7.183, 0.766, 17.318], [6.81, 5.872, 19.19], [2.733, 2.484, 22.822], [8.069, 5.839, 20.71], [5.455, 2.488, 23.008], [8.147, 2.542, 20.719], [9.4, 4.243, 20.523], [6.182, 7.43, 14.877], [9.154, 7.522, 20.211], [2.474, 1.51, 14.397], [6.725, 3.793, 17.115], [2.659, 4.516, 16.195], [0.692, 9.558, 15.794], [7.896, 2.372, 17.262], [9.585, 7.688, 18.254], [7.38, 4.483, 14.958], [2.004, 10.194, 18.776], [5.897, 7.705, 17.488], [3.857, 0.608, 13.994], [8.325, 8.147, 17.078], [4.072, 4.3, 17.255], [4.335, 5.969, 19.385], [0.562, 8.051, 17.373], [3.757, 7.918, 14.427], [2.745, 6.108, 15.538], [6.752, 2.505, 19.264], [1.988, 2.07, 12.628], [4.09, 0.718, 20.792], [4.529, 1.4, 18.037], [4.077, 7.883, 20.936], [10.443, 0.206, 16.995], [6.55, 8.623, 16.072], [7.336, 1.095, 12.964], [7.666, 9.726, 14.835]]}, "structure_after_r2SCAN": {"cell_angstrom": [10.5, 10.5, 30.0], "elements": "O O O O O O O O Si O Si O O O Si O Si O O Si O Si O O Si Si Si O O O Si O O O Si O Si O O O Si O O O O O O O O Si Si Si Si O Si O O O O Si O O Si O Si O Si O O O Si Si Hf O O Hf Hf O O O O Hf O O O O O Hf O Hf O O O O Hf O O Hf O Hf O Hf O O O O O O Hf O O O O Hf Hf Hf O Hf O O Hf O O O Hf O Hf O O O Hf Hf O O Hf O Hf O O O Hf O Hf O O O W O W W W W Na O O O O O O O Na O O O O O O O W O O", "tags": "001010101101101100101000000111100101010101101000101000101111001110101011212122221212212111121121211212122211222212112122112122122122112111121211111111111111111111111111111", "positions_angstrom": [[5.346, 7.885, 5.49], [6.791, 5.822, 5.891], [5.961, 0.228, 9.975], [0.037, 2.566, 6.706], [6.413, 6.396, 11.959], [3.437, 4.273, 8.125], [8.848, 5.525, 12.073], [1.665, 0.792, 5.738], [3.67, 8.977, 11.123], [7.568, 2.096, 10.442], [1.586, 2.216, 6.5], [7.312, 4.919, 9.972], [0.118, 8.873, 10.684], [2.336, 8.826, 7.236], [7.471, 0.706, 9.54], [1.897, 3.224, 10.134], [7.77, 0.373, 6.339], [4.191, 5.452, 5.866], [7.031, 3.778, 12.418], [1.474, 7.513, 7.713], [5.273, 1.999, 11.791], [8.383, 5.905, 6.16], [7.542, 0.557, 7.934], [5.347, 9.317, 7.686], [9.937, 8.491, 5.95], [5.214, 8.133, 8.801], [2.143, 9.734, 5.875], [0.134, 3.634, 11.917], [4.891, 8.493, 12.074], [3.886, 8.366, 9.648], [9.986, 10.305, 11.074], [5.153, 6.782, 7.886], [8.458, 3.424, 8.025], [1.41, 0.267, 14.118], [2.932, 2.97, 8.94], [3.566, 0.082, 10.982], [5.375, 6.476, 6.288], [7.415, 8.936, 12.239], [8.534, 5.994, 7.785], [2.361, 8.268, 11.701], [9.028, 3.075, 6.527], [1.666, 4.133, 16.808], [9.9, 4.907, 9.734], [8.937, 9.77, 6.04], [0.736, 6.293, 11.546], [9.098, 7.178, 5.413], [3.725, 9.862, 5.434], [1.899, 6.135, 6.933], [8.71, 10.346, 10.076], [8.52, 4.809, 8.895], [6.351, 7.974, 11.547], [2.922, 4.879, 6.694], [5.168, 9.394, 6.058], [10.449, 7.977, 7.404], [8.058, 10.107, 13.206], [0.84, 8.941, 5.171], [6.41, 8.02, 9.909], [0.423, 1.121, 10.846], [9.554, 10.293, 12.622], [1.152, 2.475, 11.383], [6.382, 10.398, 5.625], [2.355, 1.893, 7.886], [1.157, 7.659, 10.794], [4.25, 2.219, 9.484], [6.865, 2.218, 11.933], [8.192, 1.866, 5.83], [4.724, 1.131, 10.552], [2.261, 3.598, 5.902], [1.572, 7.227, 9.292], [8.988, 4.465, 5.675], [10.215, 5.074, 11.319], [7.352, 5.149, 11.58], [4.575, 2.394, 24.121], [10.109, 5.767, 18.128], [3.286, 4.147, 24.491], [6.102, 7.555, 19.325], [1.909, 4.146, 23.021], [0.787, 9.396, 22.724], [8.567, 5.889, 22.53], [8.562, 9.391, 22.53], [9.914, 0.771, 20.336], [4.572, 9.394, 24.122], [7.436, 7.574, 20.925], [6.04, 5.895, 22.723], [5.726, 7.644, 24.542], [7.43, 4.116, 20.915], [3.313, 9.394, 22.538], [6.092, 4.22, 18.631], [2.288, 4.171, 20.83], [1.048, 4.275, 18.883], [1.934, 2.397, 18.932], [8.531, 7.643, 24.482], [2.06, 0.549, 20.853], [5.518, 9.416, 15.809], [1.909, 7.647, 23.023], [2.14, 7.755, 20.867], [3.281, 0.644, 24.492], [3.385, 9.414, 20.339], [2.893, 1.238, 16.024], [4.577, 5.894, 24.119], [7.458, 0.67, 20.903], [7.16, 4.145, 23.016], [10.171, 9.376, 18.811], [10.972, 7.647, 24.546], [5.728, 4.144, 24.543], [3.283, 7.647, 24.494], [2.848, 9.029, 15.644], [10.617, 8.414, 14.609], [9.82, 9.394, 24.114], [3.317, 5.898, 22.537], [0.79, 2.396, 22.725], [6.036, 9.396, 22.726], [4.871, 3.213, 19.801], [9.822, 2.395, 24.114], [4.005, 10.212, 17.057], [0.785, 0.666, 18.773], [5.723, 0.645, 24.545], [3.323, 2.277, 20.448], [8.53, 0.647, 24.479], [10.97, 0.645, 24.543], [8.826, 9.424, 20.413], [9.871, 2.376, 18.214], [8.533, 4.147, 24.492], [7.369, 9.352, 19.083], [7.153, 0.646, 23.013], [8.564, 2.403, 22.53], [6.182, 0.561, 19.16], [0.792, 5.897, 22.73], [10.974, 4.143, 24.545], [9.112, 2.494, 15.402], [1.907, 0.646, 23.021], [9.822, 5.893, 24.116], [3.423, 3.324, 14.542], [2.181, 5.829, 18.85], [7.156, 7.646, 23.013], [4.877, 9.245, 18.664], [3.312, 6.118, 20.425], [7.679, 0.692, 17.059], [7.422, 5.827, 18.928], [3.315, 2.392, 22.539], [8.681, 5.749, 20.435], [6.037, 2.396, 22.725], [8.711, 2.44, 20.439], [9.974, 4.129, 20.267], [6.717, 7.16, 14.655], [9.741, 7.452, 19.973], [2.878, 1.459, 14.219], [7.299, 3.74, 16.89], [3.237, 4.423, 16.01], [1.101, 9.498, 15.495], [8.429, 2.277, 16.986], [10.079, 7.594, 18.0], [7.955, 4.523, 14.785], [2.491, 10.061, 18.503], [6.293, 7.445, 17.254], [4.208, 0.504, 13.771], [8.762, 7.962, 16.827], [4.638, 4.232, 17.085], [4.949, 5.818, 19.258], [1.014, 7.959, 17.067], [4.246, 7.805, 14.342], [3.287, 6.012, 15.345], [7.319, 2.389, 18.974], [2.203, 2.158, 12.544], [4.636, 0.597, 20.486], [5.03, 1.224, 17.685], [4.633, 7.797, 20.694], [10.878, 0.13, 16.728], [6.994, 8.358, 15.872], [7.387, 1.092, 12.958], [7.981, 9.628, 14.722]]}, "run_times": ["melt and quench of 2 cells with the learned potential PET-MAD, 64 runs (171 atoms): 2,325 to 6,696 s each on 4 vCPUs (AMD EPYC, Intel Xeon).", "r²SCAN relaxation, 127 runs (171 atoms): 141 to 1,203 s each on 16 vCPUs (AMD EPYC, Intel Xeon).", "HSE06 single point, 4 runs (171 atoms): 728 to 1,085 s each on 16 vCPUs (AMD EPYC, Intel Xeon)."]}